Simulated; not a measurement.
{"formula": "SrGaSn3", "space_group": "C2/m", "property": "plasma frequency and Fermi velocity", "method": {"name": "r²SCAN", "program": "The DFT code and BoltzTraP2 26.3.1", "known_error": "In our tests on 28 metals, its plasma frequencies missed the measured ones by 13% in the median and were mostly too high, most of all in the magnets Fe and FeSn, at 1.7 and 2.6 times the measured."}, "notes": ["BoltzTraP2 interpolated the bands from 4648 irreducible k-points. The sums over the Fermi surface are at 300 K, without spin–orbit coupling. The plasma frequency is Drude's, unscreened. All electrons are taken to have one mean free path λ, which isn't calculated. Correlations that make electrons heavier are left out.", "The remaining notes are on the crystal's structure and ground state.", "r²SCAN puts grey tin, the reference for Sn, about 0.1 eV per atom too far below white tin, the metal (against the real difference in Mehl et al., arXiv:2010.07168). So a metal's formation energy can be about 0.1 eV too high for each Sn atom, as our fit to measured intermetallics also finds, with a wide scatter. That changes its energy above the hull only where elemental Sn is a competing phase."], "values": {"plasma_frequency_eV": 4.74, "rms_fermi_velocity_1e5_m_per_s": 8.02, "resistivity_times_mean_free_path_1e-16_ohm_m2": 19.2, "lowest_plasma_frequency_eV": 2.34, "highest_plasma_frequency_eV": 6.69, "resistivity_times_mean_free_path_along_best_axis_1e-16_ohm_m2": 10.6, "resistivity_times_mean_free_path_along_worst_axis_1e-16_ohm_m2": 55.6}, "structure": {"cell": {"a": 16.853, "b": 5.326, "c": 6.653, "beta": 110.91}, "sites": [["Sr", "4i", 0.1477, 0, 0.2744], ["Ga", "4i", 0.497, 0, 0.1903], ["Sn", "4i", 0.053, 0, 0.7303], ["Sn", "4i", 0.2378, 0, 0.8496], ["Sn", "4i", 0.3696, 0, 0.3932]], "relaxed_in": "r²SCAN", "starting_structure": "a calculated one from the Alexandria database"}, "ground_state": {"method": "r²SCAN", "program": "dft", "energy_above_hull_meV_per_atom": 117, "magnetic_order": "none"}, "notes_on_the_results": {"notes": ["The plasma frequency is 6.69 eV along b, 4.15 at 33° from the normal to the ab plane and 2.34 at 15° from [10−1], with a root mean square of 4.74. On their own k-mesh, these sums have 0.37 states per eV and atom at the Fermi level.", "The resistivity times λ is 10.6 × 10⁻¹⁶ Ω m² along b, 22.9 at 33° from the normal to the ab plane and 55.6 at 15° from [10−1], with a harmonic mean of 19.2."]}, "run_times": {"this_property": ["r²SCAN single point with band energies, 10 runs (10 atoms, 200 k-points): from 17 s (bands at 88 k-points) to 2.2 min (bands at 2,324 k-points) on 16 vCPUs, summing to 8.7 min.", "BoltzTraP2, band interpolation and Boltzmann transport, 4 runs (10 atoms): from 7 s (6 bands, 88 irreducible k-points) to 18 s (7 bands, 1,566 irreducible k-points) on 4 vCPUs (AMD EPYC), summing to 41 s.", "BoltzTraP2, band interpolation and Boltzmann transport (10 atoms, 7 bands, 4,648 irreducible k-points): 52 s on 32 vCPUs (AMD EPYC).", "Together these used 2.8 vCPU-hours."]}}